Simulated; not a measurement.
{"formula": "Y3Pt4Al7", "space_group": "C2/m", "property": "Bader charges", "method": {"name": "r²SCAN, with Bader's analysis of the density", "program": "our DFT code", "known_error": "In our tests on over 100 crystals, our DFT code's and VASP's mean charges of an element differed by 0.01 e in the median, and by about 0.3 e at most, in perchlorates, where our DFT code's match a calculation with all the electrons."}, "notes": ["Sites are numbered by element in the order of the structure's list, and are given only where an element's atoms differ by 0.05 e or more.", "A Bader charge is not an oxidation state: in a salt it's usually smaller, and in an alloy it also counts how the atoms share the space.", "Our own script averages the atoms' charges, and gives any maximum of the density on a bond between two like atoms of a non-metal or metalloid to those atoms.", "Electrons between the atoms, as in an electride, count as an atom's unless the density has a maximum there.", "The values leave out spin–orbit coupling."], "values": {"mean_charges_e": {"Y": 1.72, "Pt": -3.6, "Al": 1.32}, "charges_of_unlike_sites_e": {"Y1": 1.85, "Y2": 1.66, "Pt1": -3.66, "Pt2": -3.54, "Al1": 0.55, "Al2": 1.29, "Al3": 1.73, "Al4": 1.32}, "mean_basin_volumes_Å3": {"Y": 15.0, "Pt": 34.6, "Al": 10.2}}, "structure": {"cell": {"a": 15.645, "b": 4.239, "c": 9.457, "beta": 125.55}, "sites": [["Y", "2a", 0, 0, 0], ["Y", "4i", 0.307, 0, 0.3036], ["Pt", "4i", 0.1171, 0, 0.8401], ["Pt", "4i", 0.3393, 0, 0.7189], ["Al", "2c", 0, 0, 0.5], ["Al", "4i", 0.1543, 0, 0.4215], ["Al", "4i", 0.318, 0, 0.9737], ["Al", "4i", 0.496, 0, 0.7068]], "relaxed_in": "r²SCAN", "starting_structure": "a calculated one from the Alexandria database"}, "ground_state": {"method": "r²SCAN", "program": "our DFT code", "energy_above_hull_meV_per_atom": 23, "magnetic_order": "none"}, "run_times": {"this_property": ["Our DFT code, r²SCAN single point with Bader charges (14 atoms, 400 k-points): 21 s on 16 vCPUs (AMD EPYC)."]}}